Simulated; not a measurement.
{"formula": "RbNa2UCl6", "space_group": "R3", "property": "refractive index and optical absorption", "method": {"name": "r²SCAN+U by independent particles, moved to HSE06's gap, without excitons, local fields, phonons or spin–orbit coupling", "program": "dft", "known_error": "We have no test on magnets, and in our tests on 54 other crystals with direct gaps over 1.2 eV, it missed the refractive index measured below the gap by 3% on average."}, "notes": ["In a magnet one shift for all transitions is crude, and those within an ion's own shell, which colour many such crystals, are missing. With uranium, spin–orbit coupling could lower the edge by anything from almost nothing to about 1.2 eV, and no value from this spectrum is corrected for that. If p, d or f levels of uranium form a band edge, spin–orbit coupling mixes them, which can brighten a weak or forbidden transition, though not one that parity forbids. r²SCAN+U misplaces the f levels of uranium, so the transitions from or to them are unreliable.", "Spin–orbit coupling, which is left out, splits a partly filled f shell, and may change the gap and this spectrum markedly.", "The onsets share the error of HSE06's gap. We have no test on such magnets, and in our tests on four magnetic dioxides of actinides HSE06 missed the measured gap by 0.3 eV on average.", "The remaining notes are on the crystal's structure and ground state.", "The ground state's moments on uranium are the spins alone, without the orbital moments that spin–orbit coupling brings. The real moments on uranium, and their order, may be quite different, or they may vanish.", "In our tests on UO₂, CeO₂ and CeF₃, the gap in r²SCAN+U was about 1 to 3 eV too narrow (against the measured gaps in Chen and Kaltsoyannis, J. Phys. Chem. C 126, 11426, 2022; Lukens et al., Chemical Science, 2023; and Itoh et al., Journal of Luminescence, 2009).", "With spin–orbit coupling a gap in r²SCAN+U is usually too narrow, so it needn't be nearer the real one than the gap without.", "r²SCAN+U can choose the wrong magnetic order, or give one to a crystal that really has none."], "caution": "The crystal's structure or ground state is in some doubt; see the notes after the results.", "structure": {"cell": {"a": 7.285, "c": 19.553}, "sites": [["Rb", "3a", 0, 0, 0], ["Na", "3a", 0, 0, 0.2088], ["Na", "3a", 0, 0, 0.7221], ["U", "3a", 0, 0, 0.5235], ["Cl", "9b", 0.0119, 0.3421, 0.7915], ["Cl", "9b", 0.0949, 0.7422, 0.2853]], "relaxed_in": "r²SCAN+U (U = 1 eV on uranium)", "starting_structure": "a calculated one from the Alexandria database"}, "values": {"refractive_index_at_long_wavelengths": 1.65, "electronic_permittivity": 2.74, "refractive_index_at_589_nm": 1.69, "refractive_index_at_589_nm_by_polarisation": {"across c": 1.69, "along c": 1.68}, "birefringence_at_long_wavelengths": 0.004, "birefringence_at_589_nm": 0.005, "abbe_number": 24, "onset_of_direct_absorption_at_1_per_μm_eV": 3.29, "onset_above_band_gap_eV": 0.08, "onset_of_direct_absorption_at_10_per_μm_eV": 3.62, "direct_absorption_at_589_nm_per_μm": 0, "efficiency_of_an_ideal_solar_cell_0.5_μm_thick_by_direct_absorption_percent": 1.6}, "ground_state": {"method": "r²SCAN+U", "program": "dft", "energy_above_hull_meV_per_atom": 42, "magnetic_order": "ferromagnetic", "kind_of_order_is_decided_in_this_method": false}, "notes_on_the_results": {"notes": ["Every transition is moved up by 0.63 eV, which makes the least direct gap 3.22 eV, as in HSE06. That is also its band gap, to within 0.02 eV.", "The transition across r²SCAN+U's least direct gap, at Γ, is forbidden or nearly so: its Kane energy 2|p|²/m is under 0.01 eV. No transition at that point up to 3.0 eV higher has a mean Kane energy of 1 eV.", "The polarisations' onsets lie close together: their spread, from where one reaches 1 per μm to where all do, is 0.02 eV.", "Up to 10 eV, the mean ε₂, smoothed by 0.1 eV, has peaks of 1.4 at 3.7 eV, 2.8 at 8.3 eV and 3.6 at 9.7 eV.", "The remaining notes are on the crystal's structure and ground state.", "The magnetic order is undecided, since the lowest states are too close to rank with confidence. The spins lie 7.3 Å or more apart and hardly couple, so they would be paramagnetic at all but the lowest temperatures.", "The gap depends on the order: in r²SCAN+U and on the same k-points, another state, with opposed spins and no net moment, has a gap that is 0.07 eV wider."]}, "run_times": {"this_property": ["HSE06 single point with band energies, 2 runs (10 atoms, 3×3×3 k-mesh, bands at 4 k-points, spin-polarised): 2.8 to 3.0 min each on 16 vCPUs.", "PBEsol+U single point, 4 runs (10 atoms, 2×2×2 k-mesh, spin-polarised): 11 to 99 s each on 4 vCPUs, summing to 3.7 min.", "PBEsol+U search for the lowest filling of the orbitals (10 atoms, 2×2×2 k-mesh, spin-polarised, light settings): 4.3 min on 4 vCPUs (Intel Xeon).", "r²SCAN+U single point with independent-particle optics (10 atoms, 128 k-points, 65 empty bands, k·p interpolation between the k-points, spin-polarised): 23 min on 4 vCPUs (Intel Xeon).", "r²SCAN+U single point with independent-particle optics (10 atoms, 128 k-points, 1 k-point for the optics, 35 empty bands, spin-polarised): 58 s on 16 vCPUs (Intel Xeon).", "Together these used 3.9 vCPU-hours."]}}